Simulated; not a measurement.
{"formula": "SrScPt2Cu", "space_group": "I-4m2", "property": "Bader charges", "method": {"name": "r²SCAN, with Bader's analysis of the density", "program": "our DFT code", "known_error": "In our tests on over 100 crystals, our DFT code's and VASP's mean charges of an element differed by 0.01 e in the median, and by about 0.3 e at most, in perchlorates, where our DFT code's match a calculation with all the electrons."}, "notes": ["A Bader charge is not an oxidation state: in a salt it's usually smaller, and in an alloy it also counts how the atoms share the space.", "Our own script averages the atoms' charges, and gives any maximum of the density on a bond between two like atoms of a non-metal or metalloid to those atoms.", "Electrons between the atoms, as in an electride, count as an atom's unless the density has a maximum there.", "The values leave out spin–orbit coupling."], "structure": {"cell": {"a": 4.139, "c": 12.016}, "sites": [["Sr", "2a", 0, 0, 0], ["Sc", "2c", 0, 0.5, 0.25], ["Pt", "4e", 0, 0, 0.3881], ["Cu", "2d", 0, 0.5, 0.75]], "relaxed_in": "r²SCAN", "starting_structure": "a calculated one from the Alexandria database"}, "values": {"mean_charges_e": {"Sr": 1.39, "Sc": 1.61, "Pt": -1.42, "Cu": -0.16}, "mean_basin_volumes_Å3": {"Sr": 18.0, "Sc": 11.2, "Pt": 28.4, "Cu": 16.8}}, "ground_state": {"method": "r²SCAN", "program": "our DFT code", "energy_above_hull_meV_per_atom": 63, "magnetic_order": "none"}, "run_times": {"this_property": ["Our DFT code, r²SCAN single point with Bader charges (5 atoms, 864 k-points): 17 s on 4 vCPUs (AMD EPYC)."]}}